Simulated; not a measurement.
{"film": "amorphous Ga–Zn oxide (Ga:Zn = 1:1)", "defect": "one added H", "method": "Plane-wave PAW DFT in VASP 6.6.1, with the potentials In_d, Ga_d_GW, Zn, O and H, at 450 eV, in a periodic amorphous cell of about 72 metal atoms, made self-consistent at the one k-point (¼, ¼, ¼). Each run begins with a rough one in PBEsol, which in a charged cell gives a BRMIX warning, as it starts from neutral atoms. Every run is a single point at a structure that r²SCAN relaxed in our DFT code, in a cell that a learned potential had quenched. A defect's structure is a minimum from a search about one site. It needn't be the lowest there, nor its charge the stable one. The cell has one defect for about 100 O, and a uniform background cancels any charge. Its O are matched to the perfect film's by the least movement, which also names any vacant site, and a distance from the defect is from the nearest of that site and its H. r²SCAN and LAK are meta-GGAs, and HSE06 is a screened hybrid. A quadrupole coupling, as NMR sees it, is C_Q = eQV_zz/h, where V_zz is the largest principal value in size of the electric field gradient at the nucleus, with the atoms at rest and no spin. η is that tensor's asymmetry, from 0 to 1, and near 1 the sign of C_Q means little. Q is 2.85783 for ²H, −25.58 for ¹⁷O, 772 for ¹¹⁵In, 107 for ⁷¹Ga and 122 for ⁶⁷Zn, in mb (Pyykkö, Mol. Phys. 116, 1328, 2018), the last good to 8%. The cores are frozen, so their polarisation is left out. The atoms described are any H, any hydroxyl's O, the nearest metal to any H on metal and, where electrons are trapped, the nearby metal or pair of metals whose spheres gain most s electrons in r²SCAN. Beside an H, those must also match the metals that hold the electrons in our DFT code. If that leaves no O or no metal, the most changed one is added, which is that within 4 Å whose 1s level the defect moves most, up or down. In, Ga and Zn count as bonded to O within 2.65, 2.35 and 2.5 Å, and to H within 2.45, 2.2 and 2.25, and H to O within 1.3.", "film's_making": "The film is modelled by 8 cubic, periodic and stoichiometric cells of 162 atoms, with no surface and no hydrogen of their own. A learned potential cooled each from a melt, at 10 K/ps from 1,900 to 700 K, at no pressure. r²SCAN relaxed the cells to zero pressure, though a cube keeps a shear stress of about 1 GPa, and aged them: it put a vacancy (neutral, and +2) or a proton at each O, or a hydride beside each metal atom, relaxed, undid that and relaxed again, and kept any form that was over 0.04 eV lower with no O–O or metal–metal bond. A wider search can still find lower ones. A sputtered or ALD film isn't made so, and its structure may differ.", "known_errors": "Against PySCF's r²SCAN with all electrons in 11 small molecules, the gradients at In, Ga and Zn were on average 10 to 12% too small with the usual potentials, and 2 to 4% with semicore ones, which free the next s and p shells. With either they were about 4% too small at O, and 3% too large at H. In four cells of amorphous InGaZnO₄, semicore potentials raised In's by 10%, Ga's by 9% and Zn's by 4%. No value here is corrected for that. In five defects' cells with the usual potentials, a cutoff of 600 eV or four k-points moved an element's in r²SCAN by under 1% on average. No larger cell was tried, and no second code has repeated a film.", "lab_check": "Against seven measured couplings of Zn, Ga and O in crystalline oxides and hydroxides, r²SCAN's median miss was 20%, which misses our bar of 15%, LAK's 20% and HSE06's 18%. r²SCAN's were 20 to 26% too small at three Ga, 43% at the one Zn, and up to 17% too large at three O. With semicore potentials, which we tried afterwards, its median miss was 18%. We found none at In or H, or in a film.", "series": "Quadrupole couplings: added H atoms in amorphous Ga–Zn oxide (Ga:Zn = 1:1)", "cell": {"name": "cell 7, site 82", "atoms_with_no_defect": "Ga36 Zn36 O90", "side_Å": 12.69, "film's_density_g/cm³": 5.17}, "charge": "+1", "hydrogen_is": "a hydroxyl", "atoms_within_4_Å_of_the_defect_or_described_below,_by_their_numbers_in_this_cell,_xyz_in_Å": "H 162: 0.00 0.00 0.00; O 145: 0.55 0.82 0.02; O 79: -0.92 -1.44 0.34; Ga 26: 0.64 1.63 -1.65; Zn 71: 0.56 1.43 1.89; Ga 18: -1.90 -1.41 -1.23; O 123: -1.45 0.07 -2.26; Ga 7: 0.44 -2.52 0.90; O 132: 1.81 -2.10 -0.27; Zn 69: -2.13 -0.84 1.83; O 125: -1.27 0.68 2.64; O 74: 1.11 0.41 -2.93; O 134: -3.31 -0.40 0.29; O 131: -0.82 2.77 -1.68; O 157: -0.58 -2.37 -2.36; Ga 2: 3.27 -1.00 0.05; O 151: 3.32 0.82 0.54; Ga 8: -0.13 -0.89 -3.43; O 85: -0.31 3.23 1.62; O 77: 1.88 0.60 3.08; O 75: 0.86 -2.40 2.66; Ga 21: -2.16 1.76 -2.47; Zn 57: 1.45 -2.89 -1.97; O 144: 2.12 2.75 -1.76; Zn 65: -2.16 2.43 2.23", "about_this_form": ["The film doesn't go back once this defect is undone, so its changes include a lasting rearrangement."], "nuclei": [{"nucleus": "²H of atom 162", "is": "a hydroxyl's H", "neighbours_(and_how_many_O_each_metal_has)": "nearest O at 0.986 and 1.75 Å; its O has Ga at 1.86 Å (4 O), Zn at 1.97 Å (4 O)", "C_Q_MHz": {"r²SCAN": 0.227, "LAK": 0.226, "HSE06": 0.228}, "η": {"r²SCAN": 0.11, "LAK": 0.12, "HSE06": 0.11}}, {"nucleus": "¹⁷O of atom 145", "is": "a hydroxyl's O", "neighbours_(and_how_many_O_each_metal_has)": "Ga at 1.86 Å (4 O), Zn at 1.97 Å (4 O); H at 0.986 Å", "from_the_defect_Å": 0.99, "in_the_perfect_film": "Ga at 1.83 Å (4 O), Zn at 1.93 Å (4 O), Ga at 2.04 Å (5 O)", "moved_from_there_Å": 0.95, "in_the_perfect_film_in_r²SCAN": {"C_Q_MHz": 4.47, "η": 0.46}, "C_Q_MHz": {"r²SCAN": 7.22, "LAK": 7.02, "HSE06": 7.37}, "η": {"r²SCAN": 0.55, "LAK": 0.63, "HSE06": 0.54}}, {"nucleus": "⁷¹Ga of atom 26", "is": "the most changed metal within 4 Å", "neighbours": "O at 1.83, 1.86, 1.86 and 1.87 Å; nearest metal Ga at 2.91 Å", "from_the_defect_Å": 2.4, "in_the_perfect_film": "O at 1.83, 1.84, 1.85 and 1.87 Å; nearest metal Ga at 2.79 Å", "moved_from_there_Å": 0.13, "in_the_perfect_film_in_r²SCAN": {"C_Q_MHz": 14.7, "η": 0.1}, "C_Q_MHz": {"r²SCAN": -15.0, "LAK": -15.1, "HSE06": -15.5}, "η": {"r²SCAN": 0.84, "LAK": 0.82, "HSE06": 0.82}}], "other_atoms_within_4_Å": {"columns": "the atom (and its neighbours), its distance from the defect in Å, C_Q in MHz in the perfect film in r²SCAN, the same here in r²SCAN, LAK and HSE06, and η here in r²SCAN", "rows": ["O 79 (Ga2Zn) 1.75 -4.53 -4.11 -3.92 -4.29 0.52", "Zn 71 (4 O) 2.44 28.0 -20.4 -20.8 -20.9 0.99", "Ga 18 (5 O, was 4 O) 2.67 22.7 20.1 20.4 20.7 0.86", "O 123 (Ga3) 2.68 4.03 4.06 3.81 4.23 0.66", "Ga 7 (4 O) 2.71 16.5 13.6 13.5 14.0 0.72", "O 132 (Ga2Zn) 2.78 5.90 5.87 5.46 6.06 0.43", "Zn 69 (4 O) 2.93 19.0 21.0 21.4 21.5 0.50", "O 125 (GaZn3) 3.00 1.68 1.58 1.51 1.65 0.62", "O 74 (Ga2Zn) 3.16 4.09 4.17 3.79 4.37 0.69", "O 134 (Ga2Zn2, was GaZn2) 3.35 -3.42 -3.36 -3.19 -3.51 0.40", "O 131 (Ga2Zn2) 3.35 3.77 4.09 3.86 4.25 0.14", "O 157 (Ga2Zn2) 3.39 2.63 2.72 2.53 2.89 0.28", "Ga 2 (4 O) 3.42 31.3 22.6 22.6 23.5 0.52", "O 151 (Ga2Zn, was Ga2Zn2) 3.46 3.56 5.06 4.76 5.21 0.86", "Ga 8 (5 O) 3.54 22.9 24.4 24.8 25.2 0.24", "O 85 (GaZn3) 3.63 3.12 3.13 2.92 3.25 0.32", "O 77 (GaZn3) 3.66 2.31 2.53 2.42 2.65 0.46", "O 75 (Ga2Zn) 3.69 5.77 5.77 5.39 5.93 0.43", "Ga 21 (4 O) 3.72 -11.7 -12.1 -12.1 -12.7 0.85", "Zn 57 (4 O) 3.79 21.1 21.4 21.9 22.1 0.46", "O 144 (Ga3) 3.90 4.34 5.52 5.19 5.73 0.47", "Zn 65 (4 O) 3.94 23.7 25.0 25.4 25.6 0.80"]}, "run_times": ["r²SCAN ground state, with core levels and field gradients, in VASP, 2 runs (162 to 163 atoms): 645 s each on 16 vCPUs (AMD EPYC).", "LAK ground state, with core levels and field gradients, in VASP (163 atoms): 631 s on 16 vCPUs (AMD EPYC).", "HSE06 ground state, with core levels and field gradients, in VASP (163 atoms): 4,031 s on 16 vCPUs (AMD EPYC)."]}